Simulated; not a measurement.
{"formula": "C12H22N2O2S2", "space_group": "P-1", "property": "effective masses", "method": {"name": "r²SCAN+rVV10 without spin–orbit coupling or phonons, as the bare bands' conductivity masses, averaged over each edge's carriers at 300 K", "program": "The DFT code and BoltzTraP2 26.3.1"}, "notes": ["A carrier's mass is the harmonic mean over directions.", "The distance to the next band is the least at one k-point, among the states within 0.1 eV of the edge.", "Coordinates of k are in the reciprocal axes of the conventional cell.", "The remaining notes are on the crystal's structure and ground state.", "In a crystal of molecules, the gap in r²SCAN+rVV10 was typically 35 to 45% narrower than by G₀W₀ in our tests."], "values": {"electron_mass_mₑ": 8.2, "electron_masses_by_direction_mₑ": {"at 8° from the normal to the ab plane": 5.2, "at 21° from the normal to the bc plane": 9.8, "at 15° from [1−10]": 14}, "electron_density_of_states_mass_mₑ": 11, "effective_density_of_conduction_states_at_300_K_per_cm3": 8.8e+20, "conduction_bottom_at": "zone-boundary point k = (0.5, 0, 0)", "distance_to_the_next_conduction_band_eV": 0.0, "hole_mass_mₑ": 8.0, "hole_masses_by_direction_mₑ": {"at 13° from [101]": 3.9, "at 19° from [1−10]": 14, "at 29° from [11−1]": 25}, "hole_density_of_states_mass_mₑ": 10, "effective_density_of_valence_states_at_300_K_per_cm3": 8.1e+20, "valence_top_at": "near k = (0.2, 0.25, −0.3)", "distance_to_the_next_valence_band_eV": 0.12}, "structure": {"cell": {"a": 5.673, "b": 7.473, "c": 8.269, "alpha": 105.07, "beta": 96.26, "gamma": 92.33}, "sites": [["C", "2i", 0.0061, 0.3238, 0.175], ["C", "2i", 0.1489, 0.3485, 0.4701], ["C", "2i", 0.1534, 0.7917, 0.1283], ["C", "2i", 0.1992, 0.6699, 0.9575], ["C", "2i", 0.2347, 0.5351, 0.5943], ["C", "2i", 0.4014, 0.0235, 0.7658], ["H", "2i", 0.0007, 0.7339, 0.1724], ["H", "2i", 0.0695, 0.2572, 0.5374], ["H", "2i", 0.1128, 0.9305, 0.1187], ["H", "2i", 0.2202, 0.5269, 0.9648], ["H", "2i", 0.2538, 0.9836, 0.6645], ["H", "2i", 0.2949, 0.2812, 0.4099], ["H", "2i", 0.3229, 0.6223, 0.5275], ["H", "2i", 0.3609, 0.5137, 0.6952], ["H", "2i", 0.3668, 0.7168, 0.923], ["H", "2i", 0.3348, 0.0897, 0.8842], ["H", "2i", 0.493, 0.9008, 0.7764], ["O", "2i", 0.1985, 0.2689, 0.1323], ["N", "2i", 0.0311, 0.6274, 0.6605], ["S", "2i", 0.3974, 0.8187, 0.2945]], "relaxed_in": "r²SCAN+rVV10", "starting_structure": "a measured one from the Crystallography Open Database"}, "ground_state": {"method": "r²SCAN+rVV10", "program": "dft", "energy_above_hull_meV_per_atom": 124, "magnetic_order": "none"}, "notes_on_the_results": {"notes": ["The remaining notes are on the crystal's structure and ground state.", "Its volume ends 6% smaller than in the measured structure from which it began. The calculation leaves out thermal and zero-point expansion."], "on_the_method": {"known_error": "We have no test on crystals of molecules or on bands as narrow as its electrons' and holes', whose masses depend strongly on the functional, and whose real carriers often hop as small polarons."}}, "run_times": {"this_property": ["r²SCAN+rVV10 single point with band energies, 6 runs (40 atoms, 36 k-points): from 6 s (bands at 2 k-points) to 20 s (bands at 305 k-points) on 16 vCPUs (AMD EPYC), summing to 86 s.", "BoltzTraP2, band interpolation and Boltzmann transport (40 atoms, 5 bands, 626 irreducible k-points): 6 s on 4 vCPUs (AMD EPYC).", "Together these used 23 vCPU-minutes."]}}